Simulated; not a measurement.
{"formula": "La4N2Se3", "space_group": "C2/c", "property": "point defect", "of": {"defect": "interstitial H"}, "method": {"name": "DD-RSH-CAM supercell at one k-point, with the atoms held where r²SCAN+rVV10 left them after a search in PBEsol, and corrected for its size", "program": "VASP 6.6.1, with our DFT code for the band gap and the permittivities, and pydefect 0.10.1 for the correction", "known_error": "Hydrogen's levels were 0.13 eV from measured ones on average in eight semiconductors."}, "notes": ["Charges from +1 to −1 were calculated, in a supercell of 54 atoms whose images lie 10.3 Å apart. There, at one mean-value k-point, away from Γ, VASP relaxed eleven defect structures with PBEsol, and then, with r²SCAN+rVV10, the best at each charge that the defect held. A relaxation stops, often at its first step in the second functional, once it is predicted to gain under 4 meV more in the first or 8 meV in the second, and that gain is counted. One that runs out of steps may have up to 50 meV left. The size correction (after Kumagai and Oba) uses a static permittivity of 15 to 23 by axis.", "Only its likeliest places were calculated, so a lower one may have been missed. Only the nearest neighbours are listed, so longer bonds may be left out.", "The remaining notes are on the crystal's structure and ground state.", "The gap in r²SCAN+rVV10 is typically 20 to 30% too narrow, by our tests."], "caution": "Some of these results are doubtful; see the notes after them.", "structure": {"cell": {"a": 13.347, "b": 10.342, "c": 6.57, "beta": 89.96}, "sites": [["La", "8f", 0.1255, 0.1816, 0.0295], ["La", "8f", 0.1647, 0.422, 0.5741], ["N", "8f", 0.2058, 0.3745, 0.9164], ["Se", "4e", 0, 0.4031, 0.25], ["Se", "8f", 0.1162, 0.1308, 0.5356]], "relaxed_in": "r²SCAN+rVV10", "starting_structure": "a calculated one from the Materials Project"}, "values": {"host_band_gap_eV": 2.6, "stable_charges": [1, -1], "transition_levels": [{"charges": "+1/-1", "above_valence_band_eV": 2.17, "below_conduction_band_eV": 0.43}]}, "ground_state": {"method": "r²SCAN+rVV10", "program": "our DFT code", "energy_above_hull_meV_per_atom": 0, "magnetic_order": "none"}, "notes_on_the_results": {"notes": ["VASP then ran DD-RSH-CAM on three of the defect's structures and on the perfect cell, with the atoms held. Those are the states that were stable in r²SCAN or might become so, and the hybrid hasn't tested any other charge. The valence-band top is the perfect cell's highest level, moved by r²SCAN's step from its k-point to the true top, and the gap of 2.6 eV is DD-RSH-CAM's by our DFT code. DD-RSH-CAM's share of exact exchange falls from 100% at short range to 15% at long range, which is the inverse of the crystal's electronic permittivity, and is half way between at 0.4 Å.", "As the Fermi level rises through the gap, the defect's charge goes from +1 to −1. (+1/−1) lies 2.17 eV above the valence-band top and 0.43 eV below the conduction-band bottom. It takes more than one electron at once (negative U), and there the charge 0 lies 0.39 eV higher by a hydrogen-like estimate.", "Counting from the valence-band top, the study from r²SCAN+rVV10's energies, in HSE06's gap of 2.4 eV, has (+1/−1) at 1.76 eV. That puts (+1/−1) 0.63 eV below HSE06's conduction-band bottom.", "At a charge of +1, it has 1 N at 1.04 Å. At a charge of −1, it has 4 La at 2.53 to 2.72 Å, 3 Se at 3.00 to 3.05 Å and 2 N at 3.03 Å.", "Much of the conduction-band bottom lies on La, whose 4f levels r²SCAN+rVV10 misplaces, so the defect's levels are less sure than usual.", "Another form of this crystal is 2 meV per atom lower, so this one may be unstable to a distortion that this supercell can't hold."]}, "run_times": {"this_property": ["Our DFT code, r²SCAN DFPT permittivity and Born charges with their ground state (18 atoms, 32 k-points, further k-points of its own for the field's response): 44 s on 16 vCPUs (AMD EPYC).", "Our DFT code, RPA@r²SCAN dielectric matrix at one q-point with its ground state (18 atoms, 2 k-points, 1,892 empty bands, 150 eV screening cutoff): 58 s on 16 vCPUs (AMD EPYC).", "Our DFT code, DD-RSH-CAM single point (18 atoms, 36 k-points): 3.5 min on 32 vCPUs (AMD EPYC).", "Our DFT code, DD-RSH-CAM's screened stand-in single point with band energies (18 atoms, 36 k-points, bands at 5 k-points): 4.2 min on 32 vCPUs (AMD EPYC).", "Our DFT code, r²SCAN single point (18 atoms, 24 k-points): 17 s on 4 vCPUs (AMD EPYC).", "Our DFT code, r²SCAN single point (18 atoms, 90 k-points): 15 s on 16 vCPUs (AMD EPYC).", "Our DFT code, r²SCAN single point with band energies, 3 runs (18 atoms, 24 k-points): from 12 s (bands at 63 k-points) to 19 s (bands at 66 k-points) on 16 vCPUs, summing to 46 s.", "Our DFT code, r²SCAN single point with band energies (18 atoms, 24 k-points, bands at 15 k-points): 21 s on 4 vCPUs (AMD EPYC).", "Our DFT code, HSE06 single point with band energies (18 atoms, 36 k-points, bands at 5 k-points): 4.5 min on 32 vCPUs (AMD EPYC).", "Our DFT code, r²SCAN single point with band energies (18 atoms, 50 k-points, bands at 4 k-points): 31 s on 4 vCPUs (AMD EPYC).", "Our DFT code, r²SCAN DFPT Γ-point phonons, permittivity and Born charges with their ground state (18 atoms, 32 k-points, further k-points of its own for the field's response): 83 s on 16 vCPUs (AMD EPYC).", "pydefect, finite-size charge corrections, 13 runs: 2 to 3 s each on 4 vCPUs (AMD EPYC), summing to 34 s.", "Its runs, timed or not, include those on the perfect crystal, and the semilocal search for the defect's structures."]}}